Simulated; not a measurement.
{"property": "core-level binding energies and their shifts (XPS)", "surface": "Si(110), with one H on each top Si atom", "species": "NF3 (nitrogen trifluoride), after a reaction on the surface. It is split into F2HN (with H from the slab, with no bond to the surface) and F (bonded to the surface's Si). Within the adsorbate 1 F–N bond opened. Within the slab 1 Si–H bond opened.", "structure_from": "r²SCAN+rVV10 in our DFT code relaxed it, after a search with a learned potential. That search was for the whole adsorbate and met this product on the way, so other products may lie lower, and the barrier to it wasn't calculated. In that functional it lies at -3.30 eV from the clean slab and the free adsorbate.", "series": ["Core levels of the products of the adsorption of fluorinating gases on Si(110), with one H on each top Si atom, changing the gas", "Core levels of the products of the adsorption of the compounds MF3 on Si(110), with one H on each top Si atom, changing the central atom M", "Core levels of the products of the adsorption of NF3 on H-ended Si, changing the face"], "slab": "The slab was cut from the bulk crystal, with 5 atomic layers and an H-capped back. The lowest layer and its H are held. Here its cell has 60 Si, 24 H, N and 3 F in all, on 1.25 nm², which makes 0.80 of the added species per nm².", "definition": "A binding energy is the energy that takes one electron out of that atom's core shell, with the other electrons relaxed and the nuclei held, as in the main line of an X-ray photoelectron spectrum (XPS). It counts from the clean face's vacuum level, with the substrate's own lines held where they are on the clean face, as spectra are aligned in practice. A measured spectrum counts from the sample's Fermi level, and so lies several eV lower, so it's the distances between the lines here, the substrate's included, that compare with one. A shift is this line less the other, so that a positive one is a higher binding energy. Its initial-state part is the change in the depth of the shell's Kohn–Sham level without a hole, and its final-state part is the rest, which is negative where the hole is better screened. Satellites, multiplets and vibrations are left out.", "method": "Plane-wave PAW DFT in VASP 6.6.1, in r²SCAN, HSE06 and PBEsol, all on that one structure, with a cutoff of 450 eV, real-space projectors, Gaussian smearing of 0.05 eV, a shifted 2×2 mesh, and the Coulomb kernel cut off across the vacuum. The PAW files are Si_GW, H, N_GW and F. Each energy is the difference of two self-consistent total energies, with and without the hole (ΔSCF). The hole is spherical and has no spin, and the rest of the core is frozen. The runs have no spin. The electron leaves the slab. Our own classical correction turns the thin slab, with a hole in every cell, into a thick solid with one hole. It treats the hole as a charge in a layered dielectric (after Komsa and Pasquarello, Phys. Rev. Lett. 110, 095505, 2013), whose permittivity is the slab's own answer to a field in r²SCAN. With a hole the bands' fillings are held, with few or no empty bands, so VASP's warnings of too few bands and of their order are expected. The energy is minimised until a step gains under 3 meV, or for at most 16 steps (twice, if those still gain over 30), in PBEsol from the ground state's orbitals, and then in each other functional from the last one's. That aims at the state which grows out of the ground state, though where the hole pulls an empty level down, electrons can drift into it. HSE06 took one point of that mesh, plus r²SCAN's change from there to the whole mesh. Charges are Bader's, from critic2, and count the hole's own. They're only a rough guide to a shift, since a hole makes its atom's basin swell, and the border between two atoms of one element moves easily. So a species' gain of Bader electrons overstates what the hole draws from the slab, most of all where its atom is bonded to the surface. A bond here is a distance within about 0.4 Å of the sum of two covalent radii.", "scale": "The calculation gives only differences, so each functional is made to match one measured line of each element, which no shift depends on: F 1s at 694.31 eV in HF gas (as given by Beach, 1985); N 1s at 405.52 eV in NH3 gas (as given by Jana and Herbert, 2023); Si 2p3/2 at 107.1 eV in SiH4 gas (our estimate from the 107.3 eV that Ozaki et al., 2016 give for Si 2p, which we take for the doublet's centre).", "known_errors": "Our lab check was on bare and ended faces of Si, Ge, diamond and SiC, small organic molecules on Si and Ge, and bare III–V faces. r²SCAN missed 31 measured shifts between two lines of one element in one sample by 0.12 eV on average, or 25% of their mean size (HSE06 by 0.12 eV and PBEsol by 0.14 eV), and by 0.6 at most, and had the right sign in 24 of the 25 of 0.2 eV or more. It missed 6 distances between lines of unlike elements by 0.17 eV on average, or 0.06% (HSE06 by 0.16 eV and PBEsol by 0.24 eV), and by 0.3 at most. In a change of those from one species or surface to another it missed by 0.23 eV, or 25% of the changes' mean size. That met our own marks. On the molecules by which we chose the PAW files, r²SCAN's shifts differed on average from those of all-electron PySCF, whose whole core relaxes, by 0.03 eV for F (3%; 8 molecules; 0.01 eV in the final-state part alone), 0.04 eV for N (1%; 8 molecules; 0.02 eV in the final-state part alone) and 0.18 eV for Si (7%; 6 molecules; 0.11 eV in the final-state part alone). In tests on a few insulators and semiconductors, a line moved by 0.03 eV on average and 0.16 at most with the holes twice as far apart, at the same coverage (21 holes, in PBEsol); by 0.03 eV on average and 0.10 at most with a thicker slab (9 holes, in PBEsol); by 0.01 eV on average and 0.08 at most with a finer k-mesh (15 holes, in PBEsol); by 0.03 eV on average and 0.13 at most with a cutoff of 600 eV and exact projectors (9 holes, in r²SCAN). No shift of a surface species from a free molecule was checked against measurements, and such a one also has the error of the face's vacuum level. The lines are for this coverage, and include the field of the species in the other cells. In three PBEsol tests outside metals, a quarter of the coverage moved a line by 0.14 to 0.37 eV, or 14 to 27% of the species' change to the vacuum level. A line also depends on its structure: bonds 0.02 Å shorter moved one molecule's Hf 4f by 0.22 eV.", "substrate": {"about": "Its own lines are of a hole on one atom near the clean slab's middle, which is only 4 Å under its outermost atoms, moved by their initial-state shifts to the mean of that element's atoms there.", "binding_energy_eV": {"Si 2p3/2": {"r²SCAN": 103.88, "HSE06": 103.96, "PBEsol": 104.03}}, "electronic_permittivity_in_the_slab's_middle_in_r²SCAN": 10.6, "change_of_the_vacuum_level_from_the_clean_face's_in_r²SCAN_eV": 0.3}, "lines": [{"line": "F 1s", "atom": "F1", "which_is": "F, bonded to Si of the surface", "atoms_like_it_with_itself": 1, "bond_lengths_ang": {"surface Si": [1.64]}, "hydrogen_bonds": ["accepted from N, 2.02 Å from the H"], "height_over_the_clean_face's_outermost_heavy_atom_ang": 1.3, "binding_energy_eV": {"r²SCAN": 690.44, "HSE06": 690.35, "PBEsol": 690.37}, "shifts": [{"from": "free NF3's F bonded to N", "eV": {"r²SCAN": -4.35, "HSE06": -4.5, "PBEsol": -4.4}, "initial-state_part_in_r²SCAN_eV": -2.12, "final-state_part_in_r²SCAN_eV": -2.23}], "in_r²SCAN": {"bader_charge_without_and_with_the_hole_e": [-0.87, -0.07], "species'_gain_of_bader_electrons_with_the_hole": 0.18, "correction_for_the_hole's_images_already_included_eV": 2.39}}, {"line": "N 1s", "atom": "N2", "which_is": "N in F2HN (which has no bond to the surface), bonded to H and 2 F", "atoms_like_it_with_itself": 1, "bond_lengths_ang": {"H": [1.03], "F": [1.41, 1.41]}, "hydrogen_bonds": ["donated to F, 2.02 Å from the H"], "height_over_the_clean_face's_outermost_heavy_atom_ang": 3.8, "doubt": "Its energy was slow to settle, probably as electrons drifted into a level that the hole pulls down. So every functional's value may include some or all of that transfer, and a measured line may be split, or lie higher. The hole draws much of an electron from the slab, although its species has no bond to the surface. That state may be weak in a spectrum, whose main line would then lie higher.", "binding_energy_eV": {"r²SCAN": 408.14, "HSE06": 408.7, "PBEsol": 408.01}, "shifts": [{"from": "free NF3's N bonded to 3 F", "eV": {"r²SCAN": -6.07, "HSE06": -5.82, "PBEsol": -6.12}, "initial-state_part_in_r²SCAN_eV": -3.47, "final-state_part_in_r²SCAN_eV": -2.6}], "in_r²SCAN": {"bader_charge_without_and_with_the_hole_e": [0.23, -0.01], "species'_gain_of_bader_electrons_with_the_hole": 0.49, "correction_for_the_hole's_images_already_included_eV": 2.64}}, {"line": "F 1s", "atom": "F3", "which_is": "F in F2HN (which has no bond to the surface), bonded to N", "atoms_like_it_with_itself": 2, "bond_lengths_ang": {"N": [1.41]}, "height_over_the_clean_face's_outermost_heavy_atom_ang": 3.2, "rerun": "So r²SCAN and HSE06 were run again from r²SCAN's own ground state, which stops sooner, with less of that transfer, and those are the values here. Where a transfer is real, the first value may be the better one. PBEsol's correction for the images takes the new dipole too. At first r²SCAN gave 691.80 eV.", "doubt": "Its energy was slow to settle, probably as electrons drifted into a level that the hole pulls down. So every functional's value may include some or all of that transfer, and a measured line may be split, or lie higher. ", "binding_energy_eV": {"r²SCAN": 692.24, "HSE06": 692.21, "PBEsol": 692.22}, "shifts": [{"from": "free NF3's F bonded to N", "eV": {"r²SCAN": -2.55, "HSE06": -2.64, "PBEsol": -2.55}, "initial-state_part_in_r²SCAN_eV": -1.21, "final-state_part_in_r²SCAN_eV": -1.34}], "in_r²SCAN": {"bader_charge_without_and_with_the_hole_e": [-0.36, 0.2], "species'_gain_of_bader_electrons_with_the_hole": 0.07, "correction_for_the_hole's_images_already_included_eV": 2.99}}, {"line": "Si 2p3/2", "atom": "Si4", "which_is": "surface Si bonded to 3 Si, and to F of the species", "atoms_like_it_with_itself": 1, "bond_lengths_ang": {"Si": [2.34, 2.35, 2.35], "species F": [1.64]}, "height_over_the_clean_face's_outermost_heavy_atom_ang": 0.0, "binding_energy_eV": {"r²SCAN": 105.13, "HSE06": 105.21, "PBEsol": 105.15}, "shifts": [{"from": "the substrate's own line", "eV": {"r²SCAN": 1.24, "HSE06": 1.25, "PBEsol": 1.12}, "initial-state_part_in_r²SCAN_eV": 0.8, "final-state_part_in_r²SCAN_eV": 0.44}], "in_r²SCAN": {"bader_charge_without_and_with_the_hole_e": [0.69, -0.38], "correction_for_the_hole's_images_already_included_eV": 2.21}}], "agreement_of_the_functionals": {"shifts_whose_sign_they_agree_on": 4, "shifts_whose_sign_they_disagree_on": 0, "their_mean_span": "0.17 eV, or 5% of the shifts' mean size"}, "clean_face's_top_atoms'_binding_energies_in_r²SCAN_eV": ["Si bonded to H and 3 Si, 0.0 Å deep: 104.13", "Si bonded to 4 Si, 1.9 Å deep: 103.92"], "structure": {"about": "In Å, with z along the outward normal. The atoms with lines are numbered, and the rest of the species and the slab's nearest atoms follow.", "cell_ang": [[11.531, 0.0, 0.0], [0.0, 10.872, 0.0], [0.0, 0.0, 23.0]], "atoms": ["F1 0.00 0.00 0.00", "N2 -0.73 -1.06 2.54", "F3 -2.01 -1.13 1.97", "Si4 -0.02 -1.01 -1.28", "H -0.33 -0.30 1.97", "F -0.06 -2.15 1.93", "Si 1.90 -2.35 -1.24", "Si -0.03 0.37 -3.18", "Si -1.96 -2.34 -1.24", "H -3.88 -0.11 -0.04", "H 1.90 2.23 -0.04", "H -1.95 -3.25 -0.05", "H -1.95 2.22 -0.04", "H 1.90 -3.23 -0.04"]}, "run_times": ["the ground state of a slab in VASP, in PBEsol and then r²SCAN, with its answer to a field (88 atoms): 512 s on 16 vCPUs (Intel Xeon).", "the ground state of a slab in VASP, in PBEsol and then r²SCAN and then HSE06 (88 atoms): 494 s on 16 vCPUs (Intel Xeon).", "a core hole of a slab in VASP, in PBEsol and then r²SCAN, 4 runs (88 atoms): 213 to 384 s each on 16 vCPUs (AMD EPYC, Intel Xeon).", "a core hole of a slab in VASP, in PBEsol and then r²SCAN and then HSE06, 4 runs (88 atoms): 375 to 668 s each on 16 vCPUs (AMD EPYC, Intel Xeon).", "a core hole of a slab in VASP, in r²SCAN (88 atoms): 455 s on 16 vCPUs (Intel Xeon).", "a core hole of a slab in VASP, in r²SCAN and then HSE06 (88 atoms): 608 s on 16 vCPUs (AMD EPYC)."]}